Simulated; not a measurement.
{"formula": "Y3RhN", "space_group": "Cmcm", "property": "plasma frequency and Fermi velocity", "method": {"name": "r²SCAN", "program": "The DFT code and BoltzTraP2 26.3.1", "known_error": "In our tests on 28 metals, its plasma frequencies missed the measured ones by 13% in the median and were mostly too high, most of all in the magnets Fe and FeSn, at 1.7 and 2.6 times the measured."}, "notes": ["BoltzTraP2 interpolated the bands from 4288 irreducible k-points. The sums over the Fermi surface are at 300 K, without spin–orbit coupling. The plasma frequency is Drude's, unscreened. All electrons are taken to have one mean free path λ, which isn't calculated. Correlations that make electrons heavier are left out.", "These are the figures of the magnetic order that is given, and can change much with that order."], "values": {"plasma_frequency_eV": 1.47, "rms_fermi_velocity_1e5_m_per_s": 2.13, "resistivity_times_mean_free_path_1e-16_ohm_m2": 55.0, "lowest_plasma_frequency_eV": 0.55, "highest_plasma_frequency_eV": 2.29, "resistivity_times_mean_free_path_along_best_axis_1e-16_ohm_m2": 25.6, "resistivity_times_mean_free_path_along_worst_axis_1e-16_ohm_m2": 255}, "structure": {"cell": {"a": 3.604, "b": 12.341, "c": 9.165}, "sites": [["Y", "4c", 0, 0.0648, 0.25], ["Y", "8f", 0, 0.3701, 0.0601], ["Rh", "4c", 0, 0.7405, 0.25], ["N", "4a", 0, 0, 0]], "relaxed_in": "r²SCAN", "starting_structure": "a calculated one from the Alexandria database"}, "ground_state": {"method": "r²SCAN", "program": "dft", "energy_above_hull_meV_per_atom": 109, "magnetic_order": "antiferromagnetic"}, "notes_on_the_results": {"notes": ["The plasma frequency is 2.29 eV along a, 0.97 along c and 0.55 along b, with a root mean square of 1.47. On their own k-mesh, these sums have 0.37 states per eV and atom at the Fermi level.", "The resistivity times λ is 25.6 × 10⁻¹⁶ Ω m² along a, 85.8 along c and 255 along b, with a harmonic mean of 55.0.", "The remaining notes are on the crystal's structure and ground state.", "Each spin is spread over several atoms or lies between them. The spin density's absolute value adds up to 1.46 μB per formula unit, and the moments within atomic spheres, without their signs, to 0.32. The state that counts as parallel spins has a net moment of 0.29 μB per formula unit, though part of that state's own spin density is opposed, so that its absolute value adds up to 0.98. DFT often gives a metal weak moments that the real one lacks, so this one's may not be real."]}, "run_times": {"this_property": ["r²SCAN single point with band energies (20 atoms, 216 k-points, bands at 44 k-points, spin-polarised): 1.9 min on 4 vCPUs (Intel Xeon).", "r²SCAN single point with band energies, 23 runs (20 atoms, 216 k-points, spin-polarised): from 67 s to 5.9 min (both of those: bands at 429 k-points) on 16 vCPUs (Intel Xeon), summing to 50 min.", "BoltzTraP2, band interpolation and Boltzmann transport, 5 runs (20 atoms, 26 bands): from 6 s (252 irreducible k-points) to 22 s (1,632 irreducible k-points) on 4 vCPUs, summing to 54 s.", "BoltzTraP2, band interpolation and Boltzmann transport (20 atoms, 26 bands, 4,288 irreducible k-points): 65 s on 32 vCPUs (AMD EPYC).", "Together these used 14 vCPU-hours."]}}